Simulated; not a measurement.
{"formula": "HfCoAl", "space_group": "P-62m", "property": "relaxed structure and formation energy", "method": {"name": "r²SCAN", "program": "dft", "known_error": "On magnetic metals in our tests, it missed measured formation enthalpies by 0.08 eV per atom and volumes by 2% on average. Its competing phases and elements may have used one too. Put on one zero, their energies agreed within 0.13 meV per atom in nine of ten, but about one magnetic run in fifty ended in another state."}, "notes": ["A learned potential took the relaxation's first steps, and DFT finished it. No distortion of lower symmetry was looked for, except any that an order of spins or orbitals brings, so the crystal may be unstable against one.", "The values with spin–orbit coupling rest on a further run, with no atom moved and the spins started along c. All the others leave it out.", "The hull is built from a list of measured and predicted phases of these elements, in the same method. Most of those were relaxed by a learned potential and then loosely by DFT, which in a few left the potential's cell as it was.", "In our tests the cohesive energies of 22 transition metals missed by 0.4 eV per atom on average, and a compound carries its elements' errors in proportion.", "The states at the Fermi level are averaged over about 0.1 eV.", "A label such as Co1 counts that element's sites, in the structure's order.", "The formation energy is relative to hcp Hf, ferromagnetic fcc Co (lower in r²SCAN than its usual form) and fcc Al.", "r²SCAN puts the magnetic metals Cr, Fe and Co too low in energy beside many of their compounds, so one that has been made can seem unstable, most of all where that element is among its competing phases. In our tests, the formation energies of CoSb, Co₂P, Zr₂Co, HfCo₂, FeGe, FeSi and Cr₃Si lay about 0.1 to 0.2 eV per atom above measured ones, but those of Pt's alloys with Cr or Fe (CrPt₃, FePt, FePt₃ and Fe₃Pt) lay about as far below.", "r²SCAN can give a metal moments that are too large, or that the real one lacks, and can choose the wrong order."], "caution": "Some of these results are doubtful; see the notes after them.", "structure": {"cell": {"a": 6.993, "c": 3.258}, "sites": [["Hf", "3f", 0.405, 0, 0], ["Co", "1a", 0, 0, 0], ["Co", "2d", "1/3", "2/3", 0.5], ["Al", "3g", 0.743, 0, 0.5]], "relaxed_in": "r²SCAN", "before_relaxation": {"source": "a calculated one from the Open Quantum Materials Database", "space_group": "P-62m", "cell": {"a": 6.806, "c": 3.441}, "sites": [["Hf", "3f", 0.4117, 0, 0], ["Co", "1a", 0, 0, 0], ["Co", "2d", "1/3", "2/3", 0.5], ["Al", "3g", 0.75, 0, 0.5]]}}, "values": {"formation_energy_eV_per_atom": -0.516, "energy_above_hull_meV_per_atom": 11, "cohesive_energy_eV_per_atom": 5.41, "band_gap_eV": 0.0, "states_at_fermi_level_per_eV_per_atom": 0.58, "unenhanced_sommerfeld_coefficient_mJ_per_K2_per_mol_of_atoms": 1.36, "density_g_per_cm3": 9.55, "volume_Å3_per_atom": 15.33, "magnetic_order": "ferrimagnetic", "kind_of_order_is_decided_in_this_method": false, "net_moment_μB_per_formula_unit": 0.29, "formation_energy_with_spin_orbit_eV_per_atom": -0.521, "band_gap_with_spin_orbit_eV": 0.0, "states_at_fermi_level_with_spin_orbit_per_eV_per_atom": 0.56, "dimensions_of_bonding": 3, "is_polar": false, "nearest_neighbours_Å": {"Co–Al": 2.43, "Hf–Co": 2.68}, "neighbours": {"Hf": "5 Co (4 at 2.68 and 1 at 2.83 Å), 6 Al (2 at 2.87 and 4 at 2.97 Å) and 2 Hf at 3.26 Å", "Co1": "6 Al at 2.43 Å and 3 Hf at 2.83 Å", "Co2": "3 Al at 2.64 Å and 6 Hf at 2.68 Å", "Al": "4 Co (2 at 2.43 and 2 at 2.64 Å) and 6 Hf (2 at 2.87 and 4 at 2.97 Å)"}, "shortest_distances_of_other_pairs_Å": {"Al–Al": 3.11, "Co–Co": 3.26}, "lowest_mixture_of_other_formulas": [{"formula": "Co2HfAl", "space_group": "Fm-3m", "share_of_atoms": 0.667, "formation_energy_eV_per_atom": -0.554, "structure_is_from": "the Materials Project"}, {"formula": "Hf6Al7", "space_group": "R-3m", "share_of_atoms": 0.217, "formation_energy_eV_per_atom": -0.489, "structure_is_from": "Alexandria"}, {"formula": "Hf4Al3", "space_group": "P6/mmm", "share_of_atoms": 0.117, "formation_energy_eV_per_atom": -0.446, "structure_is_from": "the Materials Project"}], "energy_above_that_mixture_meV_per_atom": 11}, "notes_on_the_results": {"notes": ["Learned potentials relaxed some other structures of this formula and put them higher, and DFT didn't calculate them. The nearest is in space group Amm2, and is estimated to lie about 75 meV per atom higher.", "The relaxed crystal is itself among the listed phases, one built by analogy with a form of HfCoGa.", "The magnetic order is undecided, since most of the net moment is that of Co spins, alone or in chains or layers, on which the other spins' couplings largely cancel, and no order was obtained that differs only in that these alternate."]}, "run_times": {"relaxation_and_ground_state": ["The learned potential PET-OMat, first guess at the structure, which DFT may not use (9 atoms): 11 s on 4 vCPUs (AMD EPYC).", "r²SCAN single point, 8 runs (9 atoms): from 19 s (432 k-points, light settings) to 59 s (735 k-points, spin-polarised) on 4 vCPUs (AMD EPYC), summing to 5.3 min.", "r²SCAN single point, 4 runs (spin-polarised): from 23 s (9 atoms, 720 k-points) to 54 s (18 atoms, 360 k-points) on 16 vCPUs (AMD EPYC), summing to 2.6 min.", "r²SCAN relaxation, 3 runs (spin-polarised): from 30 s (9 atoms, 396 k-points, 7 steps) to 55 s (18 atoms, 144 k-points, 5 steps) on 16 vCPUs (AMD EPYC), summing to 1.9 min.", "r²SCAN single point, 4 runs (18 atoms, spin-polarised, light settings): from 3.9 min (6×6×6 k-mesh) to 11 min (216 k-points) on 16 vCPUs (AMD EPYC), summing to 30 min.", "r²SCAN single point with band energies (9 atoms, 720 k-points, bands at 210 k-points, spin-polarised): 40 s on 16 vCPUs (AMD EPYC).", "r²SCAN single point with density of states (9 atoms, 225 k-points, 1,800-point k-mesh for the density of states, spin-polarised): 14 s on 16 vCPUs (AMD EPYC).", "r²SCAN+SOC single point with density of states (9 atoms, 225 k-points, 1,800-point k-mesh for the density of states): 4.7 min on 16 vCPUs (AMD EPYC).", "Together these used 11 vCPU-hours."]}}